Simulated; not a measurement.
{"formula": "Au6GaAl3", "space_group": "P2_1/m", "property": "Bader charges", "method": {"name": "r²SCAN, with Bader's analysis of the density", "program": "our DFT code", "known_error": "In our tests on over 100 crystals, our DFT code's and VASP's mean charges of an element differed by 0.01 e in the median, and by about 0.3 e at most, in perchlorates, where our DFT code's match a calculation with all the electrons."}, "notes": ["Sites are numbered by element in the order of the structure's list, and are given only where an element's atoms differ by 0.05 e or more.", "A Bader charge is not an oxidation state: in a salt it's usually smaller, and in an alloy it also counts how the atoms share the space.", "Our own script averages the atoms' charges, and gives any maximum of the density on a bond between two like atoms of a non-metal or metalloid to those atoms.", "Electrons between the atoms, as in an electride, count as an atom's unless the density has a maximum there.", "The values leave out spin–orbit coupling."], "structure": {"cell": {"a": 9.538, "b": 3.37, "c": 11.15, "beta": 104.02}, "sites": [["Au", "2e", 0.1267, 0.25, 0.2396], ["Au", "2e", 0.1246, 0.25, 0.88], ["Au", "2e", 0.194, 0.25, 0.5088], ["Au", "2e", 0.3716, 0.25, 0.1123], ["Au", "2e", 0.6301, 0.25, 0.6587], ["Au", "2e", 0.7316, 0.25, 0.2703], ["Ga", "2e", 0.996, 0.25, 0.6288], ["Al", "2e", 0.4172, 0.25, 0.8916], ["Al", "2e", 0.5669, 0.25, 0.42], ["Al", "2e", 0.8625, 0.25, 0.9407]], "relaxed_in": "r²SCAN", "starting_structure": "a calculated one from the Alexandria database"}, "values": {"mean_charges_e": {"Au": -1.08, "Ga": 0.68, "Al": 1.93}, "charges_of_unlike_sites_e": {"Au1": -0.77, "Au2": -1.2, "Au3": -0.68, "Au4": -1.49, "Au5": -1.26, "Au6": -1.07, "Al1": 1.93, "Al2": 1.98, "Al3": 1.9}, "mean_basin_volumes_Å3": {"Au": 23.4, "Ga": 13.2, "Al": 6.8}}, "ground_state": {"method": "r²SCAN", "program": "our DFT code", "energy_above_hull_meV_per_atom": 51, "magnetic_order": "none"}, "run_times": {"this_property": ["Our DFT code, r²SCAN single point with Bader charges (20 atoms, 240 k-points): 55 s on 16 vCPUs (Intel Xeon)."]}}